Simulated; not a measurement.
{"step": "N2O* → NO* + N*", "covered_by": "(Cp)*, 3 in the cell, or 1.9 a nm²", "abbreviations": {"Cp": "cyclopentadienyl, C5H5"}, "face": "Ru(0001)", "about": "Part of a network of reactions for the thermal atomic layer deposition of Ru on itself. The slab was cut from the crystal at rev-vdW-DF2's lattice (a = 2.711, c = 4.276 Å), and is 6.4 Å thick, with its lowest 50% of atoms held. In rev-vdW-DF2's tests of this slab with Cl, CO and an adatom, a finer k-mesh than the energies' moved an energy of adsorption by up to 0.01 eV (0.5%), a wider cell (where the site was the same) by 0.01 eV (0.6%), and more held layers by 0.07 eV (3.3%), where the percentages are of those energies' mean size.", "method": "Plane-wave PAW DFT in our DFT code. rev-vdW-DF2 made the structures and vibrations, from starts that learned potentials proposed, and r²SCAN+rVV10, optB88-vdW and RPBE are single points on those structures. optB88-vdW is close kin to rev-vdW-DF2, so their agreement shows little. RPBE has no dispersion, so it binds large fragments too weakly, to the slab and to each other. A star marks what is adsorbed. Energies are electronic, with no zero-point energy unless they say so. PET-MAD ran with D3 dispersion. The slab is Ru100, with its lowest 50 atoms held, in a cell of 1.59 nm² by 22.5 Å, with a dipole correction. Its k-mesh is 2×2 shifted for structures and 3×3 shifted for energies, which are extrapolated from a Gaussian smearing of 0.2 eV. Each energy had a search for lower electronic states. rev-vdW-DF2's also tested for a magnet, and the other methods have spin only where it found one. In a bond or a structure the slab's atoms are marked (s) and the layer's (l), and z is from the slab's highest atom under the layer alone. Atoms count as bonded within 1.22 times the sum of their covalent radii plus 0.1 Å, and hollows of different stacking aren't told apart. Wavenumbers are with the slab held still, so by the reduced mass the stretch of a bond to one of its atoms is too low, by up to about half where that atom is much the lighter. The layer is held still too, so the stretch of a heavy atom's bond to one of its light atoms can be several times too low. The layer's copies are spectators, and whatever the equation names is added to them. Every structure has that same count, which stay whole on the slab but are arranged anew, and its energy is taken against the layer alone, as its own search arranged it, which needn't be the lowest way. What is added can squeeze the spectators into the rest of a small cell, which can cost more than on a wide face at this coverage. Only a metal atom that is added, bare or in a complex, may bond to spectators, and not if one of its ligands is their like. Any other bond to one counts as another species, and so as another step. Whether such a layer would form, or last at a process's temperature, isn't tested here. Each reactant and product is at its lowest found, in a cell of its own with the whole layer. But N2O* was sought by landing the free molecule, so a lower form may lie behind a barrier. A path may pass through such a form, and the values still count from the given one.", "the_layer_alone_in_rev-vdW-DF2": {"copies_by_their_bonds": {"C to 1 Ru (×5)": 3}}, "search": "The learned potential PET-MAD began 18 scans and 40 guesses with the bonds half made, tried tops in 64 further arrangements of the spectators, and refined the lowest. DFT tried 3 of its lowest paths, and a lower one may exist. Moves between sites, of the spectators too, are taken to be faster than the step.", "known_errors": ["Against 15 barriers of small molecules on Ru, Rh, Ir and NiAl, derived from measurements (three are those of functionals that match molecular beams, one of them RPBE), the mean absolute error was 0.41 eV (46% of the mean size) in rev-vdW-DF2, 0.50 (55%) in r²SCAN+rVV10, 0.35 (39%) in optB88-vdW and 0.16 (18%) in RPBE. On average rev-vdW-DF2 put the 7 from the gas 0.56 eV (77%) too low, the 5 splittings on the surface 0.29 eV (31%) too low and the 3 recombinations 0.28 eV (22%) too high. In rev-vdW-DF2, 29 differences between them of over 0.2 eV (0.87 on average) were 58% off, and 86% had the right sign. So rev-vdW-DF2 missed our pass mark (0.2 eV and 25%, with differences under 50% off and 85% right in sign). RPBE met it. Trends between faces are barely tested. No measured case had a halogen, a precursor or a large ligand, or was on Mo or a silicide.", "That check is of clean faces. Among spectators only two values were checked, water's binding among O on Ru and CO's barrier to burning among O on Rh (with 0.44 of a layer, against the measured 0.5), and the mean absolute error was 0.18 eV (20% of the mean size) in rev-vdW-DF2, 0.33 (37%) in r²SCAN+rVV10, 0.18 (21%) in optB88-vdW and 0.27 (30%) in RPBE. These are too few for a pass.", "A lower arrangement may exist. A fragment that is no step's reactant has seldom had such a start.", "Of 161 random states and tops on covered faces, a search twice as long from another seed found one lower by over 0.1 eV for 29 (18%), by 1.12 eV at most, and only a higher one for 25. It found one for 1 of the 2 that had none.", "In 14 random cases with no spin in the narrower cells, VASP's r²SCAN+rVV10 gave the saddles' heights over their two ends within 0.008 eV of this program's on average (1.0% of their mean size), and 0.04 eV at worst."], "outcome": "The top is a saddle that was converged on DFT's forces, with a negative curvature along its mode. DFT relaxations from its two sides gave the structures before and after it. Those could stop at 0.05 eV/Å, so either may be a shelf and no true minimum.", "top_above_the_reactants_eV": {"covered": {"rev-vdW-DF2": 0.14, "r²SCAN+rVV10": 0.19, "optB88-vdW": 0.14, "RPBE": 0.12, "range": "0.07 eV, 47% of their mean size (0.05 eV without RPBE)"}}, "top_above_the_free_molecule_eV": {"covered": {"rev-vdW-DF2": -1.36, "r²SCAN+rVV10": -1.54, "optB88-vdW": -1.35, "RPBE": -0.21, "range": "1.33 eV, 119% of their mean size (0.19 eV without RPBE)", "signs": "agree"}, "clean": {"rev-vdW-DF2": -1.18, "r²SCAN+rVV10": -1.37, "optB88-vdW": -1.15, "RPBE": -0.15}}, "top_above_the_products_eV": {"covered": {"rev-vdW-DF2": 2.16, "r²SCAN+rVV10": 2.27, "optB88-vdW": 2.15, "RPBE": 2.15, "range": "0.12 eV, 5% of their mean size (0.12 eV without RPBE)"}, "clean": {"rev-vdW-DF2": 2.23, "r²SCAN+rVV10": 2.34, "optB88-vdW": 2.22, "RPBE": 2.25}}, "reaction_energy_eV": {"covered": {"rev-vdW-DF2": -2.02, "r²SCAN+rVV10": -2.08, "optB88-vdW": -2.01, "RPBE": -2.03, "range": "0.07 eV, 3% of their mean size (0.07 eV without RPBE)", "signs": "agree"}}, "rise_of_the_top_from_the_clean_face_eV": {"rev-vdW-DF2": -0.18, "r²SCAN+rVV10": -0.17, "optB88-vdW": -0.2, "RPBE": -0.06, "range": "0.14 eV, 92% of their mean size (0.03 eV without RPBE)", "signs": "agree"}, "entrance": "PET-MAD pressed the molecule through the layer onto the slab and lifted it off in several ways, and DFT relaxed only the highest point of the lowest one or two, with the height of its centre held and springs that keep its bonds from stretching far, which can raise it. A point whose layer then moved by over 0.8 Å is passed over, so the easiest way in may be lower. It lay 4.2 Å from the slab, and at -0.08 eV against the free molecule in rev-vdW-DF2. So no clear barrier over the gas was seen, but the potential may hide one further in.", "rates": {"about": "By transition-state theory, at kT/h over the highest in free energy of the top and the two sides, with no tunnelling, diffusion or count of equivalent paths. Where two fragments meet, a constant is per site, and is to be multiplied by both coverages. The adsorbate's atoms vibrate harmonically on a rigid slab, with imaginary modes and those under 50 cm⁻¹ raised to that, which understates the entropy of what is loosely bound. They leave out the layer's own vibrations and the entropy of its arrangements.", "°C": [200, 300, 400], "forward": {"rev-vdW-DF2_zero_point_change_to_the_top_eV": -0.02, "rev-vdW-DF2_prefactor_over_the_top_at_300_°C_per_s": "6.8e+12", "log10_rate_constant_per_s": {"rev-vdW-DF2": [11.5, 11.8, 12.0], "r²SCAN+rVV10": [11.0, 11.4, 11.6], "optB88-vdW": [11.6, 11.8, 12.0], "RPBE": [11.8, 12.0, 12.1], "range": [0.8, 0.6, 0.5], "range_without_RPBE": [0.6, 0.4, 0.4]}}, "backward": {"rev-vdW-DF2_zero_point_change_to_the_top_eV": -0.04, "rev-vdW-DF2_prefactor_over_the_top_at_300_°C_per_s": "5.4e+12", "log10_rate_constant_per_s": {"rev-vdW-DF2": [-10.0, -6.0, -3.2], "r²SCAN+rVV10": [-11.1, -6.9, -4.0], "optB88-vdW": [-9.9, -5.9, -3.1], "RPBE": [-9.8, -5.9, -3.1], "range": [1.3, 1.0, 0.9], "range_without_RPBE": [1.2, 1.0, 0.9]}}, "from_the_gas": {"about": "Of an ideal gas that is trapped at every collision, and then either leaves or takes this step, on 15 sites a nm². It assumes a free way to where the path begins, which may be a ready hole in the layer, so the real chance may be orders of magnitude lower.", "collisions_per_site_and_s_at_10_Pa": [12000.0, 11000.0, 10000.0], "log10_chance_per_collision_if_the_way_in_is_free": {"rev-vdW-DF2": [0.0, 0.0, 0.0], "r²SCAN+rVV10": [0.0, 0.0, 0.0], "optB88-vdW": [0.0, 0.0, 0.0], "RPBE": [-1.5, -1.9, -2.1], "range": [1.5, 1.9, 2.1], "range_without_RPBE": [0.0, 0.0, 0.0]}}}, "in_rev-vdW-DF2": {"apart": {"N2O*": "N to 3 Ru; N to 1 Ru; O to 1 Ru", "N*": "N to 3 Ru", "NO*": "N to 3 Ru"}, "along_the_path": {"before": {"eV_against_the_top_on_the_structures_mesh": -0.13, "parting_N1–N2_Å": 1.37, "bonded": "N to 3 Ru; N to 1 Ru; O to 1 Ru"}, "top": {"eV_against_the_top_on_the_structures_mesh": 0.0, "parting_N1–N2_Å": 1.68, "bonded": "N to 3 Ru; N to 1 Ru; O to 1 Ru"}, "after": {"eV_against_the_top_on_the_structures_mesh": -1.72, "parting_N1–N2_Å": 2.92, "bonded": "N to 3 Ru (×2); O to 1 Ru"}}, "at_the_top": {"bonds_to_the_slab_Å": {"N1–Ru(s)": [1.95, 2.03, 2.04], "N2–Ru(s)": [2.09], "O3–Ru(s)": [2.14]}, "own_bonds_Å": {"N1–N2": 1.68, "N2–O3": 1.29}, "bader_charge_e": -1.29, "bader_charges_e": {"N1": -0.72, "N2": 0.01, "O3": -0.58}, "work_function_eV": {"the_layer_alone": 3.97, "with_it": 4.16}, "wavenumbers_cm-1": "335i 180 220 337 399 461 504 613 1031", "to_the_nearest_spectators_Å": ["N2–H(l) 2.38", "N1–H(l) 2.85", "O3–H(l) 2.98"], "structure_Å": "N1 0.00 0.00 1.13; N2 -0.46 1.40 1.93; O3 -1.75 1.48 1.95; Ru(s) -1.32 -0.79 -0.07; Ru(s) 1.52 -0.73 0.00; Ru(s) 0.13 1.66 -0.06; Ru(s) -2.54 1.65 -0.03; H(l) 0.78 3.35 2.51; H(l) 0.49 -2.45 2.51; H(l) -4.42 0.21 2.37"}}, "notes": ["Some of the clean face's values are from a cell of another width."], "run_times": ["a search for a fragment's layers with the learned potential PET-MAD (180 atoms): 3,117 s on 16 vCPUs (AMD EPYC).", "anneals by molecular dynamics, and relaxations with a learned potential, and not DFT (130 atoms): 112 s on one shared H100.", "relaxations with a learned potential, and not DFT (130 atoms): 1 s on one shared H100.", "rev-vdW-DF2 relaxation of a slab in our DFT code, 4 runs (130 atoms): 353 to 556 s each on 16 vCPUs (AMD EPYC).", "rev-vdW-DF2 single point on a slab in our DFT code, with a search for lower electronic states, 4 runs (130 to 133 atoms): 76 to 1,208 s each on 16 vCPUs (AMD EPYC).", "a search for a fragment's poses with the learned potential PET-MAD (103 atoms): 631 s on 16 vCPUs (AMD EPYC).", "a search for a step's saddles with the learned potential PET-MAD, 2 runs (103 to 133 atoms): 449 to 1,210 s each on 16 vCPUs (Intel Xeon).", "a search for a fragment's poses among spectators with the learned potential PET-MAD (133 atoms): 917 s on 16 vCPUs (AMD EPYC).", "rev-vdW-DF2 search for a saddle and its ends in our DFT code, with the learned potential PET-MAD choosing the steps (133 atoms): 1,881 s on 16 vCPUs (AMD EPYC).", "r²SCAN+rVV10 single point on a slab in our DFT code, with a search for lower electronic states, 2 runs (130 to 133 atoms): 274 to 433 s each on 16 vCPUs (AMD EPYC).", "optB88-vdW single point on a slab in our DFT code, with a search for lower electronic states, 2 runs (130 to 133 atoms): 111 to 132 s each on 16 vCPUs (AMD EPYC).", "RPBE single point on a slab in our DFT code, with a search for lower electronic states, 2 runs (130 to 133 atoms): 126 to 165 s each on 16 vCPUs (AMD EPYC, Intel Xeon).", "rev-vdW-DF2 force constants of an adsorbate by finite differences in our DFT code (133 atoms): 767 s on 16 vCPUs (Intel Xeon)."]}